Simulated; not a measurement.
{"formula": "SrLaFeTiO6", "space_group": "F-43m", "property": "band gap", "method": {"name": "HSE06, without phonons or spin–orbit coupling", "program": "dft", "known_error": "In our tests on 44 magnetic insulators of 3d metals, HSE06 missed the measured gap, mostly an edge of absorption, by 0.7 eV on average, and was usually too wide."}, "notes": ["Whether the gap is direct is judged in the zone of the magnetic cell, which is twice as large as the crystal's primitive cell and folds its bands.", "Excitations within a partly filled d shell can absorb light far below this gap.", "The remaining notes are on the crystal's structure and ground state.", "r²SCAN+U can choose the wrong magnetic order, or give one to a crystal that really has none."], "values": {"band_gap_eV": 3.41, "gap_type": "indirect", "least_direct_gap_eV": 3.46, "sizes_of_the_largest_moments_within_atomic_spheres_μB": {"Fe": 4.01}}, "structure": {"cell": {"a": 7.842}, "sites": [["Sr", "4a", 0, 0, 0], ["La", "4b", 0.5, 0.5, 0.5], ["Fe", "4c", 0.25, 0.25, 0.25], ["Ti", "4d", 0.75, 0.75, 0.75], ["O", "24g", 0.5029, 0.25, 0.25]], "relaxed_in": "r²SCAN+U (U = 2.5 eV on Fe and 1.4 eV on Ti)", "starting_structure": "a calculated one from the Materials Project"}, "ground_state": {"method": "r²SCAN+U", "program": "dft", "energy_above_hull_meV_per_atom": 43, "band_gap_eV": 2.5, "magnetic_order": "antiferromagnetic"}, "run_times": {"this_property": ["HSE06 single point with band energies (20 atoms, 32 k-points, bands at 1 k-point, spin-polarised): 71 s on 16 vCPUs (Intel Xeon)."]}}